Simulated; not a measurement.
{"fragment": "Ir(acac)3", "formula": "IrC15H21O6", "covered_by": "Si*, 25 in the cell, or 15.5 a nm²", "abbreviations": {"acac": "acetylacetonate, C5H7O2"}, "face": "Ir(111)", "about": "Part of a network of reactions for the thermal atomic layer deposition of Ir on itself. The slab was cut from the crystal at rev-vdW-DF2's lattice (a = 3.859 Å), and is 11.1 Å thick, with its lowest 67% of atoms held. In rev-vdW-DF2's tests of this slab with Cl, CO and an adatom, a finer k-mesh than the energies' moved an energy of adsorption by up to 0.02 eV (1.0%), a wider cell (where the site was the same) by 0.05 eV (2.3%), and more held layers by 0.06 eV (2.9%), where the percentages are of those energies' mean size.", "method": "Plane-wave PAW DFT in our DFT code. rev-vdW-DF2 made the structures and vibrations, from starts that learned potentials proposed, and r²SCAN+rVV10, optB88-vdW and RPBE are single points on those structures. optB88-vdW is close kin to rev-vdW-DF2, so their agreement shows little. RPBE has no dispersion, so it binds large fragments too weakly, to the slab and to each other. A star marks what is adsorbed. Energies are electronic, with no zero-point energy unless they say so. PET-MAD ran with D3 dispersion. The slab is Ir150, with its lowest 100 atoms held, in a cell of 1.61 nm² by 37.5 Å, with a dipole correction. Its k-mesh is 2×2 shifted for structures and 3×3 shifted for energies, which are extrapolated from a Gaussian smearing of 0.2 eV. Each energy had a search for lower electronic states. rev-vdW-DF2's also tested for a magnet, and the other methods have spin only where it found one. In a bond or a structure the slab's atoms are marked (s) and the layer's (l), and z is from the slab's highest atom under the layer alone. Atoms count as bonded within 1.22 times the sum of their covalent radii plus 0.1 Å, and hollows of different stacking aren't told apart. Wavenumbers are with the slab held still, so by the reduced mass the stretch of a bond to one of its atoms is too low, by up to about half where that atom is much the lighter. The layer is held still too, so the stretch of a heavy atom's bond to one of its light atoms can be several times too low. The layer serves as the surface. Its atoms stay near their places in the lowest arrangement found in which all touch the slab, and none of the slab's moves by over about 1.8 Å. Each energy is taken against that layer alone. Whatever the equation names is added to the whole layer. Whether such a layer would form, or last at a process's temperature, isn't tested here.", "the_layer_alone_in_rev-vdW-DF2": {"copies_by_their_bonds": {"Si to 3 Ir": 25}, "contacts_of_bonding_length_between_copies": {"Si–Si": 75}}, "known_errors": ["Against 9 binding energies of H, O and small molecules on Ru, Rh and Ir, derived from measurements, the mean absolute error was 0.33 eV (29% of the mean size) in rev-vdW-DF2, 0.49 (43%) in r²SCAN+rVV10, 0.33 (29%) in optB88-vdW and 0.29 (25%) in RPBE. In rev-vdW-DF2, all of them were too strong. RPBE's error is mostly that of NH₃ and two alkanes, which it binds too weakly or not at all. In rev-vdW-DF2, 7 differences between them of over 0.2 eV (0.61 on average) were 25% off, and 100% had the right sign. So rev-vdW-DF2 missed our pass mark (0.2 eV and 25%, with differences under 50% off and 85% right in sign). Trends between faces are barely tested. No measured case had a halogen, a precursor or a large ligand, or was on Mo or a compound.", "In all 26 whole reactions that were checked against tabulated enthalpies (of metal halides, carbonyls and RuO₄), all four methods put the way from the gaseous precursor to the film too far uphill, by a mean 1.6 to 1.9 eV a molecule (47% to 57% of the mean size). Their spread doesn't show this error, and how it's shared among the steps is unknown.", "That check is of clean faces. Among spectators only two values were checked, water's binding among O on Ru and CO's barrier to burning among O on Rh (with 0.44 of a layer, against the measured 0.5), and the mean absolute error was 0.18 eV (20% of the mean size) in rev-vdW-DF2, 0.33 (37%) in r²SCAN+rVV10, 0.18 (21%) in optB88-vdW and 0.27 (30%) in RPBE. These are too few for a pass.", "A lower arrangement may exist. A fragment that is no step's reactant has seldom had such a start.", "Of 161 random states and tops on covered faces, a search twice as long from another seed found one lower by over 0.1 eV for 29 (18%), by 1.12 eV at most, and only a higher one for 25. It found one for 1 of the 2 that had none.", "In 14 random cases with no spin in the narrower cells, VASP's r²SCAN+rVV10 gave the saddles' heights over their two ends within 0.008 eV of this program's on average (1.0% of their mean size), and 0.04 eV at worst."], "search": "The learned potential PET-MAD relaxed 112 starts, and then 96 changes to the lowest. The starts brought the free molecule down onto the layer, so a lower form may lie behind a barrier. Another learned potential relaxed the lowest again, with more starts. DFT relaxed 3 of the proposed structures.", "reaction": "Ir(acac)3(g) → Ir(acac)3*", "its_energy_eV": {"covered": {"rev-vdW-DF2": -0.7, "r²SCAN+rVV10": -0.79, "optB88-vdW": -0.88, "RPBE": 0.25, "range": "1.13 eV, 173% of their mean size (0.18 eV without RPBE)", "signs": "differ, but only by RPBE's"}, "clean": {"rev-vdW-DF2": -2.22, "r²SCAN+rVV10": -3.06, "optB88-vdW": -2.22, "RPBE": 1.53}}, "rise_from_the_clean_face_eV": {"rev-vdW-DF2": 1.52, "r²SCAN+rVV10": 2.27, "optB88-vdW": 1.34, "RPBE": -1.28, "range": "3.55 eV, 222% of their mean size (0.93 eV without RPBE)", "signs": "differ, but only by RPBE's"}, "in_rev-vdW-DF2": {"bonded": "no bond to the slab", "bonded_on_the_clean_face": "C to 1 Ir (×4); O to 1 Ir (×2)", "bonds_to_the_slab_Å": "none, and the nearest contact is 3.02 Å", "own_bonds_Å": {"C2–C6": 1.5, "Ir1–O7": 2.01, "C6–O7": 1.28, "C6–C8": 1.41, "C8–C10": 1.4, "C10–C11": 1.5, "Ir1–O15": 2.01, "C10–O15": 1.29, "C16–C20": 1.5, "Ir1–O21": 2.0, "C20–O21": 1.29, "C20–C22": 1.4, "C22–C24": 1.41, "C24–C25": 1.5, "Ir1–O29": 2.01, "C24–O29": 1.29, "C30–C34": 1.5, "Ir1–O35": 2.01, "C34–O35": 1.29, "C34–C36": 1.41, "C36–C38": 1.4, "C38–C39": 1.5, "Ir1–O43": 2.01, "C38–O43": 1.29}, "bader_charge_e": 0.11, "bader_charges_e": {"Ir1": 1.63, "C2": 0.03, "C6": 0.74, "O7": -1.05, "C8": -0.05, "C10": 0.73, "C11": 0.03, "O15": -1.05, "C16": 0.02, "C20": 0.72, "O21": -1.05, "C22": -0.05, "C24": 0.73, "C25": 0.02, "O29": -1.05, "C30": 0.01, "C34": 0.73, "O35": -1.05, "C36": -0.05, "C38": 0.73, "C39": 0.03, "O43": -1.06}, "work_function_eV": {"the_layer_alone": 5.23, "with_it": 4.44}, "wavenumbers_cm-1": "16 18 24 33 35 39 51 58 59 70 71 75 81 86 88 96 100 113 172 175 182 197 198 199 214 222 227 256 259 262 269 278 285 306 312 326 431 433 437 465 466 473 535 537 538 637 639 644 645 648 661 688 689 697 770 773 776 921 923 924 944 946 947 1000 1003 1004 1010 1012 1014 1015 1017 1017 1018 1018 1019 1193 1195 1196 1259 1261 1263 1339 1344 1346 1350 1351 1352 1387 1392 1400 1407 1411 1411 1420 1421 1422 1423 1423 1427 1443 1448 1453 1507 1511 1514 1516 1525 1528 2924 2937 2940 2956 2957 2957 2995 2997 2999 3010 3010 3010 3040 3043 3043 3052 3053 3053 3094 3106 3108", "structure_Å": "Ir1 0.00 0.00 7.95; C2 0.67 3.36 10.49; H3 1.01 4.07 9.72; H4 -0.37 3.61 10.72; H5 1.28 3.49 11.40; C6 0.75 1.96 9.95; O7 0.05 1.77 8.90; C8 1.54 1.00 10.61; H9 2.08 1.34 11.49; C10 1.73 -0.35 10.26; C11 2.61 -1.23 11.10; H12 2.01 -2.05 11.52; H13 3.39 -1.68 10.47; H14 3.08 -0.67 11.92; O15 1.20 -0.95 9.26; C16 3.52 0.42 5.59; H17 3.28 1.31 4.99; H18 4.08 -0.29 4.96; H19 4.16 0.75 6.42; C20 2.26 -0.18 6.14; O21 1.63 0.60 6.95; C22 1.86 -1.47 5.75; H23 2.52 -1.98 5.05; C24 0.72 -2.17 6.16; C25 0.43 -3.54 5.61; H26 1.27 -3.93 5.02; H27 0.21 -4.23 6.43; H28 -0.46 -3.50 4.96; O29 -0.17 -1.76 7.00; C30 -3.06 1.73 5.53; H31 -2.44 2.59 5.21; H32 -4.07 2.08 5.78; H33 -3.14 1.05 4.66; C34 -2.40 1.00 6.66; O35 -1.12 0.91 6.56; C36 -3.19 0.47 7.70; H37 -4.26 0.65 7.61; C38 -2.76 -0.26 8.81; C39 -3.77 -0.77 9.80; H40 -4.80 -0.50 9.53; H41 -3.55 -0.37 10.80; H42 -3.69 -1.87 9.88; O43 -1.55 -0.57 9.10"}, "notes": ["Ir(acac)3* is bound differently on the clean face (C to 1 Ir (×4); O to 1 Ir (×2)), so the two faces' values are of unlike states."], "run_times": ["a search for a fragment's layers with the learned potential PET-MAD (179 atoms): 1,794 s on 16 vCPUs (AMD EPYC).", "anneals by molecular dynamics, and relaxations with a learned potential, and not DFT (175 atoms): 100 s on one shared H100.", "relaxations with a learned potential, and not DFT, 2 runs (175 to 218 atoms): 1 to 54 s each on one shared H100.", "rev-vdW-DF2 relaxation of a slab in our DFT code, 6 runs (175 to 218 atoms): 190 to 1,389 s each on 16 vCPUs (AMD EPYC).", "a run of our DFT code that needed more memory, 2 runs (175 atoms): 479 to 559 s each on 16 vCPUs (Intel Xeon).", "rev-vdW-DF2 single point on a slab in our DFT code, with a search for lower electronic states, 2 runs (175 atoms): 1,239 to 1,920 s each on 32 vCPUs (Intel Xeon).", "a search for a fragment's poses with the learned potential PET-MAD (218 atoms): 3,088 s on 16 vCPUs (Intel Xeon).", "r²SCAN+rVV10 single point on a slab in our DFT code, with a search for lower electronic states (175 atoms): 3,944 s on 16 vCPUs (Intel Xeon).", "optB88-vdW single point on a slab in our DFT code, with a search for lower electronic states (175 atoms): 473 s on 16 vCPUs (Intel Xeon).", "RPBE single point on a slab in our DFT code, with a search for lower electronic states (175 atoms): 297 s on 16 vCPUs (AMD EPYC).", "rev-vdW-DF2 single point on a slab in our DFT code, with a search for lower electronic states (175 atoms): 103 s on 16 vCPUs (AMD EPYC).", "a run of our DFT code that needed more memory (218 atoms): 1,512 s on 32 vCPUs (AMD EPYC).", "rev-vdW-DF2 single point on a slab in our DFT code, with a search for lower electronic states (218 atoms): 1,578 s on 60 vCPUs (AMD EPYC).", "rev-vdW-DF2 force constants of an adsorbate by finite differences in our DFT code, 8 runs (218 atoms): 2,275 to 6,059 s each on 16 vCPUs (AMD EPYC, Intel Xeon).", "r²SCAN+rVV10 single point on a slab in our DFT code, with a search for lower electronic states (218 atoms): 907 s on 32 vCPUs (Intel Xeon).", "optB88-vdW single point on a slab in our DFT code, with a search for lower electronic states (218 atoms): 352 s on 32 vCPUs (AMD EPYC).", "RPBE single point on a slab in our DFT code, with a search for lower electronic states (218 atoms): 390 s on 32 vCPUs (AMD EPYC)."]}